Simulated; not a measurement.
{"film": "amorphous In–Ga–Zn oxide (In:Ga:Zn = 1:1:4)", "defect": "one F in place of an O", "series": "F atoms in place of O in amorphous In–Ga–Zn oxide (In:Ga:Zn = 1:1:4), from site to site", "method": "Plane-wave PAW DFT in our DFT code, at the one k-point (¼, ¼, ¼) and at the film's own fixed lattice. r²SCAN found the structures, with the middle of a smooth cutoff at 330 eV in the searches and then at 540 eV. HSE06, DD-PBE0 and HISS are single points at those structures, at 510 eV. DD-PBE0 has 1/ε∞ = 0.272 of exact exchange, by the film's calculated ε∞, and HISS is a double range-separated hybrid. An even number of electrons was relaxed without spin, and then tested for a lower magnetic state in r²SCAN, but not in the hybrids. \"HSE06, relaxed\" is no single point, but has each structure converged again in HSE06. At each charge DFT relaxed starting structures about the site. Where a first round of those gave a form of the wanted sort, with an even number of electrons, a learned potential proposed more. The lowest form of that sort was taken, which needn't be the lowest in the cell. Where hops were searched, it then settled, step by step, into any lower minimum that it reaches with its charge kept, either over less than 0.2 eV or, if that minimum is no hop away, by a way no higher than its lowest hop. The film wasn't annealed about it. At +1 it's the ion F⁻ at the chosen O's site, or within 2.5 Å of it. At −1, r²SCAN searched for a form that traps two further electrons on metals, of which one lies within 4.2 Å of that site or of the ion. Where there is none, or the level (+1/−1) lies over the conduction edge, it's a shallow donor as far as this search shows, and any such trap is at most metastable. Its starts had the ion at or beside its site, so that form and level are for an ion that has had no time to diffuse away. Parting into a neutral vacancy and a distant ion is often lower, and is estimated apart, where both were calculated. That adds the vacancy's formation energy to that of the added ion that is its cell's lowest in r²SCAN, with no interaction or barrier. Charge 0 wasn't searched, since all three traps of one electron that we tested gave it to the band in a larger cell. A formation energy has the Fermi level at the same method's conduction edge, counts F from ½F₂ and O from ½O₂ at rest, and has Kumagai and Oba's correction for a charge's images. A level (q/q′) is the Fermi level at which those charges' lowest forms tie. Unless they say otherwise, levels are counted from the same method's conduction edge in the perfect cell, with its atoms at rest, so a positive one is in the band. The valence edge is that cell's highest filled level, and a level under it means that the holes would rather be in the band. Two charges' forms may lie at different places, and what is calculated from both then includes the energy of that move. The edges are from a 2×2×2 mesh through Γ. Electrons that spread over more than a quarter of the atoms are the band's, and give no value. Atoms' charges and spins, lengths and harmonic wavenumbers are r²SCAN's, the last with all but the defect's own atoms held. A free energy adds the ideal gases, those atoms' modes and an O₂'s spin states, less the chosen O's three modes for each O of the film that those atoms include or replace, and no other change in the film's vibrations or edges. To see whether the glass itself had relaxed, each of r²SCAN's forms was undone and relaxed, which can miss a gain. A form one hop away wasn't, and may include one. It's the end of a hop that was recorded, and others may end lower. In, Ga and Zn count as bonded to O, F or N within 2.65, 2.35 and 2.5 Å, and to Cl within 0.35 more. Two anions are bonded within 2.1 Å, or 2.3 with Cl. A metal's count of O leaves out an added O₂. Its bond to O is broken or made if it passes that length by 0.15 Å on both sides. Coordinates are in Å from the middle of the defect's anions, or from the O that has most of a lone hole, as are a form's distances to the chosen site and to other forms. The film's change leaves out any atom that is added or taken out, with its bonds.", "film's_making": "The film is modelled by 6 cubic, periodic and stoichiometric cells of 156 atoms, with no surface and no hydrogen of their own. A learned potential cooled each from a melt, at 10 K/ps from 1,900 to 700 K, at no pressure. 2 more of this film's cells were dropped for beginning to crystallise. r²SCAN relaxed the cells to zero pressure, though a cube keeps a shear stress of about 1 GPa, and aged them: it put a vacancy (neutral, and +2) or a proton at each O, or a hydride beside each metal atom, relaxed, undid that and relaxed again, and kept any form that was over 0.04 eV lower with no O–O or metal–metal bond. A wider search can still find lower ones. A sputtered or ALD film isn't made so, and its structure may differ.", "known_errors": "At 30 sites of ten such defects in three compositions, r²SCAN's search was repeated with up to twice the starts and other random shakes. Of their 55 forms, 51 kept their energy within 0.05 eV. The other four differed by 0.3 to 0.5 eV (20 to 35% of r²SCAN's mean gap), two each way, so a search can miss a lower form. The two that fell were among the five traps beside F or Cl, so the level (+1/−1) may well be too high, there by 0.15 eV. In cells four times as large, relaxed again in r²SCAN at the lower cutoff and with no new search, 55 formation energies moved by 0.13 eV, and 39 levels by 0.12 (root mean squares; both about 9% of that gap). Those of charged added O, of two holes and of two trapped electrons moved by up to 0.5. At the same structures, 16 r²SCAN levels differed in VASP by 0.04 eV, and 47 formation energies by 0.08 (root mean squares; 3 and 6% of that gap). From each method's conduction edge, 27 two-electron levels of added O, and of N, F or Cl in an O's place, lay on average 0.60 eV higher in r²SCAN than in the RPA with G₀W₀'s edge, and 0.42 higher in HSE06 (20 and 14% of G₀W₀'s gap). DD-PBE0's and HISS's differed from the RPA's by 2 and 4% of it (root mean squares).", "lab_check": "No energy or level of this defect in an amorphous film was compared with a measurement, so those and their trends with composition are unchecked. In crystals, the enthalpies of making ZnF₂ and GaF₃ from their metals' oxides and F₂, with O₂ given off, were compared with measured ones, at 298 K and with r²SCAN's harmonic modes. HSE06's were 2.5% off (0.05 eV for each F; a root mean square), within our bar of 0.2 eV, r²SCAN's and DD-PBE0's 3%, and HISS's 6%. In crystalline In₂O₃ and ZnO, r²SCAN's search found no form that traps further electrons. That agrees with measured films of In₂O₃ and (Mg,Zn)O, in which F is a shallow donor, though most of their F gives no carrier. HSE06's gap of amorphous InGaZnO₄ is 21% under measured ones, and DD-PBE0's and HISS's are 8 to 9% over.", "cell": {"atoms": "In12 Ga12 Zn48 O84", "side_Å": 12.43, "film's_density_g/cm³": 5.7}, "site": "cell 2, site 110 (Zn4), an O that was chosen at random, apart from its cell's others", "that_O_in_the_perfect_film": {"its_metals_(and_how_many_O_each_has)": "Zn at 1.94 Å (4 O), Zn at 1.99 Å (4 O), Zn at 2.01 Å (4 O), Zn at 2.02 Å (4 O)", "Bader_charge_e": -1.28, "electron's_potential_energy_over_the_mean_at_O_eV": -0.15, "atoms_within_3.5_Å_of_it_xyz": "O 0.00 0.00 0.00; Zn -1.61 0.91 -0.59; Zn 1.94 0.47 0.02; Zn 0.18 -1.94 -0.51; Zn -0.02 -0.38 1.98; O 0.61 -2.25 1.49; O -1.85 -1.13 2.21; O -1.14 2.09 -2.13; O 2.26 2.08 -1.03; O 2.55 0.97 1.78; O -1.51 -2.95 -0.45; O -3.37 -0.03 -0.30"}, "cell's_gap_eV": {"r²SCAN": 1.26, "HSE06": 2.4, "DD-PBE0": 3.3, "HISS": 3.3, "HSE06, relaxed": 2.43}, "calculated_static_permittivity_in_the_correction": 12.2, "charges": [{"charge": "+1", "starting_structures": "26", "it_is": "a fluoride ion", "its_anions": [{"atom": "F", "its_metals_(and_how_many_O_each_has)": "Zn at 2.10 Å (4 O), Zn at 2.24 Å (3 O), Zn at 2.27 Å (3 O), Zn at 2.43 Å (4 O)", "Bader_charge_e": -0.81}], "from_the_chosen_site_Å": 0.25, "film's_change": {"furthest_move": "Zn by 1.10 Å", "move_over_0.5_Å": "3 Zn and 7 O", "bonds_broken": "2 In–O and 2 Zn–O", "bonds_made": "8 Zn–O"}, "atoms_within_3.5_Å_xyz": "F 0.00 0.00 0.00; Zn -1.79 0.83 -0.70; Zn 2.16 0.58 0.19; Zn 0.43 -2.21 -0.28; Zn 0.32 -0.47 2.36; O 0.64 -2.27 1.66; O 2.17 0.58 2.07; O -0.95 2.28 -1.96; O -1.66 -0.97 2.51; O -1.35 -2.93 -0.31; O 2.33 2.21 -0.75; O -2.51 -0.28 -2.34", "its_own_atoms'_wavenumbers_cm⁻¹": [259, 205, 144], "formation_energy_eV": {"r²SCAN": -1.09, "HSE06": -0.95, "DD-PBE0": -0.58, "HISS": -0.66, "HSE06, relaxed": -0.92}, "of_which_the_images'_correction_in_r²SCAN_eV": 0.12, "to_add_for_a_free_energy_eV": {"against": "1 bar of F₂ and 0.2 bar of O₂"}}, {"charge": "−1", "starting_structures": "35, of which 22 shared their charge with a band, or had no bond to hold it", "it_is": "a fluoride ion, with two electrons trapped near it", "its_anions": [{"atom": "F", "its_metals_(and_how_many_O_each_has)": "Zn at 2.01 Å (3 O), Zn at 2.07 Å (3 O), In at 2.30 Å (5 O)", "Bader_charge_e": -0.81}], "trapped_electrons": {"of_the_highest_filled_level": "Zn with 3 O has 18% (and gains 0.49 e), Zn with 3 O has 16% (and gains 0.41 e), Zn with 3 O has 4% (and gains 0.02 e)", "closest_of_those_metals": "Zn–Zn at 2.59 Å, against 3.03 in the perfect film"}, "from_the_chosen_site_Å": 1.79, "film's_change": {"furthest_move": "Zn by 0.56 Å", "move_over_0.5_Å": "1 Zn", "bonds_broken": "1 In–O", "bonds_made": "1 Zn–O"}, "atoms_within_3.5_Å_xyz": "F 0.00 0.00 0.00; Zn -1.21 -0.28 -1.58; Zn 0.72 -1.65 1.03; In -0.76 2.05 0.72; O -2.13 1.38 -0.78; O 1.46 2.08 1.00; Zn 2.49 -1.07 -1.06; O -1.15 -2.39 1.24; O 0.95 -0.76 2.75; O -0.50 0.76 -3.06; O 3.09 -0.43 0.74; O -1.53 1.39 2.54; Zn 2.34 0.64 2.21; O -2.86 -1.26 -1.13; Zn 2.68 2.00 -0.52", "its_own_atoms'_wavenumbers_cm⁻¹": [361, 275, 155], "trapped_electrons'_Kohn–Sham_level_from_the_conduction_edge_eV": {"r²SCAN": 0.26, "HSE06": -0.13, "DD-PBE0": -0.88, "HISS": -0.43, "HSE06, relaxed": -0.27}, "formation_energy_eV": {"r²SCAN": 0.78, "HSE06": 0.73, "DD-PBE0": 0.39, "HISS": 0.62, "HSE06, relaxed": 0.69}, "of_which_the_images'_correction_in_r²SCAN_eV": 0.11, "to_add_for_a_free_energy_eV": {"against": "1 bar of F₂ and 0.2 bar of O₂", "100 °C": -0.07}}], "between_the_charges'_forms_in_r²SCAN_Å": {"+1 and −1": 1.9}, "levels_from_the_conduction_edge_eV": {"(+1/−1)": {"r²SCAN": 0.93, "HSE06": 0.84, "DD-PBE0": 0.49, "HISS": 0.64, "HSE06, relaxed": 0.8}}, "stablest_of_these_charges_at_the_conduction_edge,_before_any_hop": {"r²SCAN": "+1", "HSE06": "+1", "DD-PBE0": "+1", "HISS": "+1", "HSE06, relaxed": "+1"}, "those_methods_agree_on_it": true, "notes": ["At charge +1, this is the form into which it settled while its hops were searched, 0.13 eV under the first search's lowest in r²SCAN. ", "At charge −1, in r²SCAN, HSE06 and relaxed HSE06, the highest filled level lies over the conduction edge or within 0.3 eV of it, so in a larger cell the band may take its electrons.", "In r²SCAN, HSE06, DD-PBE0, HISS and relaxed HSE06 it's a shallow donor here, unless the ion can leave its site behind, and this form at −1 is at most metastable."], "note_on_the_runs": "A run of rough relaxations has up to four, with the time of all and the steps of the longest.", "run_times": ["rough r²SCAN relaxations of a search, in our DFT code, 35 runs (156 atoms): 74 to 1,441 s each on 4 vCPUs (AMD EPYC, AMD EPYC 9755, Intel Xeon).", "relaxations with a learned potential, and not DFT (156 atoms): 5 s on one shared H100.", "r²SCAN relaxation and single point, in our DFT code, 7 runs (156 atoms): 122 to 535 s each on 8 vCPUs (AMD EPYC, Intel Xeon).", "single points in HSE06, DD-PBE0, HISS, with the search for lower states, in our DFT code, 3 runs (156 atoms): 40 to 49 s each on one H100.", "HSE06 relaxation and single point, in our DFT code, 3 runs (156 atoms): 21 to 33 s each on one H100.", "r²SCAN force constants by finite differences, in our DFT code, 4 runs (156 atoms): 259 to 559 s each on 8 vCPUs (AMD EPYC, AMD EPYC 9755, Intel Xeon).", "the molecule F₂ in each method, with its modes, in our DFT code (2 atoms): 183 s on 8 vCPUs (AMD EPYC).", "the molecule O₂ in each method, in our DFT code (2 atoms): 50 s on one H200.", "rough r²SCAN relaxations of a search, in our DFT code (156 atoms): 28 s on 8 vCPUs (AMD EPYC).", "single points in HSE06, DD-PBE0, HISS, with the search for lower states, in our DFT code (156 atoms): 35 s on one H200.", "HSE06 relaxation and single point, in our DFT code (156 atoms): 18 s on one H200.", "single points in r²SCAN, HSE06, DD-PBE0, HISS, with the search for lower states, in our DFT code (156 atoms): 108 s on one H200.", "single points in HSE06, with the search for lower states, in our DFT code (156 atoms): 43 s on one H200."]}